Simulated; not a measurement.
{"formula": "Hg5Se4S", "space_group": "R3m", "property": "plasma frequency and Fermi velocity", "method": {"name": "r²SCAN+rVV10", "program": "The DFT code and BoltzTraP2 26.3.1", "known_error": "In our tests on 28 metals, its plasma frequencies missed the measured ones by 13% in the median and were mostly too high, most of all in the magnets Fe and FeSn, at 1.7 and 2.6 times the measured."}, "caution": "Some of these results are doubtful; see the notes after them.", "structure": {"cell": {"a": 4.307, "c": 52.841}, "sites": [["Hg", "3a", 0, 0, 0], ["Hg", "3a", 0, 0, 0.1977], ["Hg", "3a", 0, 0, 0.3956], ["Hg", "3a", 0, 0, 0.5987], ["Hg", "3a", 0, 0, 0.7966], ["Se", "3a", 0, 0, 0.1475], ["Se", "3a", 0, 0, 0.5485], ["Se", "3a", 0, 0, 0.7464], ["Se", "3a", 0, 0, 0.9495], ["S", "3a", 0, 0, 0.3473]], "relaxed_in": "r²SCAN+rVV10", "starting_structure": "a calculated one from the Alexandria database"}, "values": {"plasma_frequency_eV": null, "rms_fermi_velocity_1e5_m_per_s": null, "resistivity_times_mean_free_path_1e-16_ohm_m2": null}, "ground_state": {"method": "r²SCAN+rVV10", "program": "dft", "energy_above_hull_meV_per_atom": 32, "magnetic_order": "none"}, "notes_on_the_results": {"notes": ["BoltzTraP2 interpolated the bands from 1633 irreducible k-points. The sums over the Fermi surface are at 300 K, without spin–orbit coupling. The plasma frequency is Drude's, unscreened. All electrons are taken to have one mean free path λ, which isn't calculated. Correlations that make electrons heavier are left out. The figures below failed a check, so they are only a guide, and aren't given as values.", "The plasma frequency is 0.25 eV in the ab plane and 0.20 along c, with a root mean square of 0.23. The root-mean-square velocity is 3.07 × 10⁵ m/s.", "The resistivity times λ is 2900 × 10⁻¹⁶ Ω m² in the ab plane and 6000 along c, with a harmonic mean of 3500. A product of over 999 isn't given as a value, since it is only rough, and the k-mesh's noise can make it far too low.", "With under 0.02 states per eV and atom at the Fermi level the sums are unsure, since the k-meshes may miss or misjudge such small pockets of carriers. The valence and conduction bands overlap by next to nothing, if at all, so the number of carriers depends strongly on the temperature.", "A plasma frequency under 0.2 eV may be mostly the k-mesh's noise.", "A check of the slopes at some points suggests that the interpolation makes the plasma frequency about 3% too high.", "The remaining notes are on the crystal's structure and ground state.", "The ground state's bands, in r²SCAN+rVV10, touch or overlap only slightly, and that functional can close a real gap."]}, "run_times": {"this_property": ["r²SCAN+rVV10 single point with band energies, 9 runs (10 atoms, 196 k-points): from 22 s (bands at 33 k-points) to 6.0 min (bands at 1,633 k-points) on 16 vCPUs, summing to 15 min.", "BoltzTraP2, band interpolation and Boltzmann transport, 5 runs (10 atoms, 5 bands): from 2 s (33 irreducible k-points) to 15 s (1,633 irreducible k-points) on 4 vCPUs (Intel Xeon), summing to 26 s.", "Together these used 3.9 vCPU-hours."]}}